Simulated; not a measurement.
{"property": "adsorption energy", "adsorbate": "HfCl4", "adsorbate_name": "hafnium tetrachloride", "adsorbate_formula": "Cl4Hf", "surface": "bare bixbyite Y₂O₃(111)", "series": ["Adsorption of compounds of Hf on bare bixbyite Y₂O₃(111), changing the ligands", "Adsorption of the compounds MCl4 on bare bixbyite Y₂O₃(111), changing the central atom M", "Adsorption of HfCl4 on bare oxides, changing the oxide", "Adsorption of HfCl4 on bixbyite Y₂O₃(111), changing how the surface is ended"], "definition": "The energy of the slab with one adsorbate, less those of the relaxed clean slab and the free adsorbate, so that a negative one means binding. It has no zero-point, thermal or spin–orbit term.", "method": "Plane-wave PAW DFT, with a dipole correction and Gaussian smearing of 0.01 eV, extrapolated to none. r²SCAN+rVV10 relaxed the slabs at a cutoff of 570 eV with the Γ point. rev-vdW-DF2, RPBE-D3, HSE06-D3 and ωB97M-V are self-consistent single points on those structures, at 510 eV (570 for ωB97M-V). D3 is the dftd3 library's, with zero damping for RPBE and Becke–Johnson damping for HSE06. The free adsorbate is in a box, at Γ. The DFT code's cutoffs are the middle of a smooth edge, and its single points have its search for lower electronic states. The slab's runs have no spin, and that with the adsorbate was tested for a magnetic state.", "slab": "The slab was cut from the bulk crystal, with 3 trilayers, of which the lowest is held. Its back is bare and relaxed. Its cell has 72 O and 48 Y, and one adsorbate on one side, which is 0.52 per nm².", "search": "The learned potential PET-MAD with D3 and another learned potential proposed poses from 208 starts and 48 further moves. DFT took a few steps in 13 trials, and went on to relax 4. The search was for the whole molecule, and didn't look for its reactions, whose products may lie much lower. Starts were put in contact, so a barrier may lie between the gas and a structure here.", "known_errors": "Against 25 measured energies of small molecules on bare MgO, TiO₂ and ZnO, r²SCAN+rVV10 passed our check. It missed them by 0.12 eV on average (20% of their mean), always binding too strongly, and changes between like cases by 0.08 eV (23%). The other methods' errors in the energies were 9% in rev-vdW-DF2, 17% in RPBE-D3, 24% in HSE06-D3 and 19% in ωB97M-V. None of those adsorbates had Cl or Hf, so this case counts as unchecked. In 76 adsorptions of molecules on silicon and, less often, its oxide and nitride, mostly weak ones, the mean differences from our values corrected to CCSD(T) were 8% (0.05 eV) for r²SCAN+rVV10, 10% for rev-vdW-DF2, 12% for ωB97M-V, 15% for RPBE-D3 and 17% for HSE06-D3. In 70 random cases, two searches that were at least as thorough as this one differed by over 0.05 eV in five (by up to 1.2 eV, or about 50%), and in a sixth only one of them found a minimum with the molecule whole. So a lower structure is missed in a few per cent or more. In 25 cases, 1.3 to 2 times the area moved the energy by 0.02 eV on average (1%), and 0.19 at most. In 27 cases on nine crystalline faces, a slab half as thick again moved it by 0.01 eV on average (1%) and 0.08 at most, but on rutile TiO₂(110) the thickness moved it by up to 0.3 eV (12%).", "adsorption_energy_eV": {"r²SCAN+rVV10": -3.87, "rev-vdW-DF2": -3.41, "RPBE-D3": -3.24, "HSE06-D3": -4.14, "ωB97M-V": -4.02}, "agreement": "The 5 functionals agree on the sign. They span 0.90 eV, or 23% of r²SCAN+rVV10's value.", "lower_product_from_another_start": {"about": "So in r²SCAN+rVV10 the whole adsorbate is at best metastable. The barrier to this wasn't calculated and may be high, and other products may lie lower.", "binding": "It is split into Cl3Hf (bonded to the surface's O and Y) and Cl (bonded to the surface's Y). Within the adsorbate 1 Hf–Cl bond opened.", "energy_from_the_same_zero_eV": {"r²SCAN+rVV10": -5.44, "rev-vdW-DF2": -4.79, "RPBE-D3": -4.44, "HSE06-D3": -5.76, "ωB97M-V": -5.67}}, "log10_of_the_desorption_rate_per_s": {"about": "Only an estimate, which takes the binding energy for the barrier. Its prefactor of 1e16 per second is assumed, and could be off by two or three powers of ten. Each 0.1 eV of error in the energy is about another, and r²SCAN+rVV10 mostly binds too strongly, so the true rate is probably higher, and may lie outside the range. A reaction may come first.", "150 °C": {"r²SCAN+rVV10": -30, "range_over_the_functionals": [-33, -23]}, "300 °C": {"r²SCAN+rVV10": -18, "range_over_the_functionals": [-20, -12]}}, "in_r²SCAN+rVV10": {"geometry": {"about": "A bond here is a distance within 0.4 Å of the sum of two covalent radii, or 0.3 Å with H.", "binding": "Its Hf is bonded to 1 O of the surface; 2 of its Cl are each bonded to 1 Y of the surface; 1 of its Cl is bonded to 2 Y of the surface.", "bonds_to_the_surface": {"adsorbate Hf (which had bonds to 4 Cl) to surface O (which had bonds to 3 Y)": {"ang": [1.88], "bond_index_ICOBI": [1.23]}, "adsorbate Cl (which had bonds to 1 Hf) to surface Y (which had bonds to 5 O)": {"ang": [2.88, 3.02, 3.17, 3.25], "bond_index_ICOBI": [0.28, 0.2, 0.15, 0.14]}}, "height_of_its_lowest_Cl_over_the_outermost_O_ang": 1.21, "its_most_changed_bonds_free_and_adsorbed_ang": {"Hf–Cl": [[2.3, 2.519], [2.3, 2.517], [2.3, 2.477], [2.3, 2.323]]}, "largest_move_in_the_slab_but_for_H_ang": {"O": 0.51}, "shortest_distance_to_its_periodic_images_ang": 10.7}, "parts_of_the_energy_eV": {"straining_the_slab": 1.66, "straining_the_adsorbate": 2.56, "joining_the_two_in_those_shapes": -8.09}, "rVV10's_term_within_the_whole_eV": -0.51, "bader_charges_e": {"net_on_the_adsorbate's_atoms": -0.37, "at_its_closest_bonds_before_and_after": {"adsorbate Hf (which had bonds to 4 Cl)": [2.39, 2.46], "surface O (which had bonds to 3 Y)": [-1.46, -1.32], "adsorbate Cl (which had bonds to 1 Hf)": [-0.6, -0.72], "surface Y (which had bonds to 5 O)": [2.19, 2.19]}}, "dipole_of_the_free_adsorbate_debye": 0.01, "shift_of_the_vacuum_level_on_adsorption_eV": 0.49, "vibrations": {"about": "Harmonic and unscaled. The slab is fixed but for atoms bonded to the adsorbate (unless 6.5 or more times as heavy as their partner), so some modes are partly the slab's. The zero-point change is with all of it fixed. The adsorbed list has only modes with over 12% of their kinetic energy on the adsorbate, so it may lack the Hf–O stretching against the surface, in which mostly the slab's lighter atom moves. Modes against the surface are rough, and those under 100 cm⁻¹ aren't listed.", "free_per_cm": [398, 396, 396, 383, 103, 103, 103, 103, 103], "adsorbed_per_cm": [384, 328, 289, 273, 261, 236, 232, 192, 178, 166, 157, 136, 124, 107, 100], "change_of_zero_point_energy_on_adsorption_eV": 0.02}, "other_relaxed_structures": [{"binding": "Its Hf is bonded to 2 O of the surface; 2 of its Cl are each bonded to 1 Y of the surface; 1 of its Cl is bonded to 2 Y of the surface.", "closest_bonds": ["adsorbate Hf (which had bonds to 4 Cl) to surface O (which had bonds to 3 Y), 1.98 Å", "adsorbate Hf (which had bonds to 4 Cl) to surface O (which had bonds to 4 Y), 2.24 Å"], "energy_from_the_same_zero_eV": -3.68}], "structure": {"about": "In Å, from the slab's nearest atom, with z along the outward normal.", "cell_ang": [[14.966, 0.0, 0.0], [-7.483, 12.961, 0.0], [0.0, 0.0, 29.0]], "adsorbate": ["Hf -0.92 -0.03 1.64", "Cl 0.45 0.23 3.50", "Cl -3.38 -0.19 1.16", "Cl -1.44 2.41 1.31", "Cl -1.00 -2.51 1.63"], "nearest_atoms_of_the_slab": ["O 0.00 0.00 0.00", "Y -0.06 -2.23 -1.08", "Y -1.84 1.00 -1.33", "O -2.11 -1.25 -1.53", "Y -4.15 -2.27 -1.22", "O -0.24 2.42 -1.82", "Y 0.18 4.49 -0.85", "O -3.62 2.15 -1.54", "O -5.86 -0.76 -1.43", "O 1.83 3.28 -0.05", "O 1.90 -3.10 -0.55", "O -0.47 -4.24 -1.69", "Y -5.76 1.46 -1.29"]}}, "orbital_levels_from_the_vacuum_eV": {"about": "A thin slab's edges differ from a thick crystal's, and may be those of either face. An empty level within 1.2 eV of the vacuum is left out.", "r²SCAN+rVV10": {"clean_slab_over_the_whole_zone": {"highest_filled": -5.7, "lowest_empty": -2.19}, "free_adsorbate": {"highest_filled": -8.66, "lowest_empty": -2.77}, "with_the_adsorbate_on_the_mesh": {"highest_filled": -6.19, "lowest_empty": -2.97, "shares_of_those_on_the_adsorbate": [0.0, 0.93]}}, "HSE06": {"clean_slab_over_the_whole_zone": {"highest_filled": -6.37, "lowest_empty": -1.99}, "free_adsorbate": {"highest_filled": -9.29, "lowest_empty": -2.47}, "with_the_adsorbate_on_the_mesh": {"highest_filled": -6.87, "lowest_empty": -2.61, "shares_of_those_on_the_adsorbate": [0.0, 0.92]}}}, "runs_below": "They are those on the slab with its adsorbate, and any that ran out of memory. The references' had like inputs, and are left out with their warnings. The first steps were stopped after six on purpose, which the DFT code can call a failure.", "run_times": ["relaxations with a learned potential, and not DFT (125 atoms): 35 s on one shared H100.", "search for poses with the learned potential PET-MAD-S 1.6.0 and D3 (125 atoms): 1,391 s on 16 vCPUs (AMD EPYC).", "r²SCAN+rVV10 first steps from several poses in the DFT code, 4 runs (125 atoms): 219 to 643 s each on 8 vCPUs (AMD EPYC).", "r²SCAN+rVV10 relaxation, 3 runs (125 atoms): 147 to 163 s each on 8 vCPUs (AMD EPYC).", "r²SCAN+rVV10 forces at displaced structures, for vibrations, in the DFT code (125 atoms): 3,586 s on 8 vCPUs (AMD EPYC).", "r²SCAN+rVV10 single point, 3 runs (125 atoms): 148 to 296 s each on 16 vCPUs (AMD EPYC).", "rev-vdW-DF2 and RPBE single points, 2 runs (125 atoms): 67 to 95 s each on 8 vCPUs (AMD EPYC).", "HSE06 single point, 2 runs (125 atoms): 19 s each on one H200.", "ωB97M-V single point (125 atoms): 41 s on one H100.", "ωB97M-V single point (125 atoms): 47 s on one H200."]}